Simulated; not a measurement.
{"formula": "ZrZn22", "space_group": "Fd-3m", "property": "orbital make-up of the electronic states", "method": {"name": "r²SCAN, with Löwdin's projections of the states", "program": "our DFT code", "known_error": "In our tests on 61 crystals, our DFT code and VASP agreed within 0.05 eV on a centre and 1 point on a share nine times in ten, but another choice of orbitals often changes a share by 10 to 60% of itself, and typically moves a centre by 0.1 eV, or by 0.3 for an early metal's d and 0.7 for a metal's p."}, "notes": ["Our DFT code projects the states on free atoms' orbitals, made orthogonal by Löwdin's method, and our own script averages over energy, so counts and shares are approximate.", "A shell's centre is the mean energy of the middle 80% of its filled states, over all its element's atoms, and its marks are the means around their 10% and 90% points. Its count includes its share of the bonds, so a formally empty shell has one too.", "In our tests against measurement (in arXiv:1505.05245 and arXiv:2007.11150), r²SCAN put the d states of Zn and Cd 1.6 to 3.2 eV too high.", "Energies are from the Fermi level, and states are counted down to −17 eV. A shell may have gaps between its marks, so its centre is a mean and needn't be a level. Weight in a distant band can pull a mark far out, and the centre too.", "Densities of states are of both spins, and are converged to about 5%, except beside narrow peaks and in dips. Those at the Fermi level are averaged over about 0.1 eV, so beside a steep edge they take in its tail."], "caution": "Some of these results are doubtful; see the notes after them.", "structure": {"origin_choice": 2, "cell": {"a": 13.916}, "sites": [["Zr", "8a", 0.125, 0.125, 0.125], ["Zn", "16c", 0, 0, 0], ["Zn", "16d", 0.5, 0.5, 0.5], ["Zn", "48f", 0.4856, 0.125, 0.125], ["Zn", "96g", 0.0616, 0.0616, 0.3194]], "relaxed_in": "r²SCAN", "starting_structure": "a measured one from the Crystallography Open Database"}, "values": {"filled_shells": {"Zr 4d": {"electrons_per_atom": 4.2, "centre_eV": -1.9, "lower_mark_eV": -5.8, "upper_mark_eV": -0.4}, "Zn 3d": {"electrons_per_atom": 10.0, "centre_eV": -7.95, "lower_mark_eV": -8.8, "upper_mark_eV": -7.3}}, "states_at_the_fermi_level_per_eV_per_atom": 0.15, "mean_states_per_eV_per_atom_in_ranges_from_the_fermi_level": {"−1.5 to 0 eV": 0.27, "−0.3 to 0 eV": 0.22, "0 to 0.3 eV": 0.16, "0 to 1.5 eV": 0.23}, "shares_at_the_fermi_level_percent": {"Zr 4d": 18, "Zn 3d": 3, "the rest": 79}, "states_at_the_fermi_level_per_eV_per_atom_of_its_element": {"Zr 4d": 0.65, "Zn 3d": 0.004}}, "ground_state": {"method": "r²SCAN", "program": "our DFT code", "energy_above_hull_meV_per_atom": 7, "magnetic_order": "none"}, "notes_on_the_results": {"notes": ["Within 1.5 eV of the Fermi level the density of states, per eV and atom and averaged over about 0.1 eV, is highest (0.34) at −0.60 eV. Within 1.5 eV of the Fermi level it is lowest (0.13) at +0.15 eV.", "The rest of the states lies in shells that aren't named, such as most elements' outer s, or in no orbital, as between the atoms. At the Fermi level it is so large that the named shells are a poor description. Most metals' empty p shells aren't projected on, so their neighbours' counts and shares take in part of that weight."]}, "run_times": {"this_property": ["Our DFT code, r²SCAN single point with density of states (46 atoms, 5×5×5 k-mesh, 8×8×8 k-mesh for the density of states): 79 s on 16 vCPUs (AMD EPYC)."]}}